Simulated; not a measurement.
{"property": "energy of a planar fault", "host": "Ru", "host_structure": "fcc", "fault": "coherent twin boundary on (1 1 1)", "condition": "+2% of biaxial strain", "series": ["The coherent twin boundary on (1 1 1) in fcc Ru, by biaxial strain"], "definition": "The energy is the excess over the perfect crystal, for each unit of the fault's area. A negative energy means that the faulted crystal lies below the perfect one. The strain lies in the fault's plane, and the crystal is free along the normal.", "method": "r²SCAN, with plane waves and PAW, in a periodic cell of 16 atoms with no vacuum, and two boundaries in its 35 Å. The stacking defines the structure, so none was searched for. The atoms and the cell relaxed along the normal, keeping the threefold symmetry. The plane waves faded out smoothly about a cutoff of 450 eV, with Gaussian smearing of 0.2 eV, and energies are taken to zero width. It was relaxed on 22×22×2 k-points, and its energy is on 41×41×4. The DFT code's search for lower electronic states ran on each final structure, and included magnetic ones. PBEsol, RPBE and LDA repeated it as single points on r²SCAN's structures, at 360, 360 and 360 eV. The structures were scaled by 0.996 for PBEsol, 1.012 for RPBE and 0.990 for LDA, which brings the pure host to that functional's own volume. There is no spin–orbit coupling, and no vibration or temperature. Neighbours are listed out to 3.27 Å, or to 1.22 times the nearest one's distance if that is more.", "known_errors": "Against measured intrinsic faults in eight fcc metals, three of them from compilations, the median error was 7% (11 mJ/m²) in r²SCAN, 9% in PBEsol and 21% in RPBE. Other stackings weren't checked, nor any hcp metal but Co. Cells half as long again moved 14 faults' energies by 1.2 mJ/m² (0.5%) on average, and at most by 9 (2.5%). A metal's expansion is an estimate, corrected by the finer mesh's stress and a guessed stiffness, and can differ by 0.05 Å from its relaxed structure's. The effect of strain or of carriers hasn't been checked against measurements.", "fault_energy_mJ_per_m2": {"r2SCAN": -333, "PBEsol": -318, "RPBE": -292, "LDA": -327}, "agreement": "The methods agree on the sign. They span 41, or 13% of their mean size.", "at_the_fault_r2SCAN": {"energy_for_each_cell_of_the_plane_meV": -134.3, "area_of_that_cell_ang2": 6.46, "on_the_coarser_mesh_mJ_per_m2": -334, "expansion_along_the_normal_ang": -0.05, "layers_by_cubic_or_hexagonal_stacking": "cccchccccccchccc", "nearest_inequivalent_atoms": [{"element": "Ru", "height_ang": -4.32, "stacking": "cubic", "neighbours_ang": "3 Ru at 2.662, 3 Ru at 2.715, 6 Ru at 2.730", "bader_charge_e": -0.01}, {"element": "Ru", "height_ang": -2.11, "stacking": "cubic", "neighbours_ang": "3 Ru at 2.635, 3 Ru at 2.715, 6 Ru at 2.730", "bader_charge_e": -0.01}, {"element": "Ru", "height_ang": 0.0, "stacking": "hexagonal", "neighbours_ang": "6 Ru at 2.635, 6 Ru at 2.730", "bader_charge_e": 0.02}]}, "perfect_crystal_r2SCAN": {"space_group": "Fm-3m (225)", "unstrained_cell_to_which_the_indices_refer": {"a_ang": 3.786, "b_ang": 3.786, "c_ang": 3.786, "alpha": 90.0, "beta": 90.0, "gamma": 90.0}, "bulk_modulus_at_fixed_shape_and_sites_GPa": 332, "stress_xx_yy_zz_GPa_tension_positive": [13.7, 13.7, 0.0], "atoms": [{"element": "Ru", "neighbours_ang": "6 Ru at 2.679, 6 Ru at 2.730", "bader_charge_e": 0.0}]}, "structure_r2SCAN": {"space_group": "P6_3/mmc (194)", "cell_ang": [[2.73, 0.0, 0.0], [1.365, 2.365, 0.0], [0.0, 0.0, 34.559]], "atoms_ang": ["Ru 0.000 0.000 0.047", "Ru 2.730 1.576 2.220", "Ru 1.365 0.788 4.365", "Ru 0.000 0.000 6.575", "Ru 2.730 1.576 8.687", "Ru 0.000 0.000 10.799", "Ru 1.365 0.788 13.009", "Ru 2.730 1.576 15.154", "Ru 0.000 0.000 17.327", "Ru 1.365 0.788 19.500", "Ru 2.730 1.576 21.644", "Ru 0.000 0.000 23.855", "Ru 1.365 0.788 25.967", "Ru 0.000 0.000 28.078", "Ru 2.730 1.576 30.289", "Ru 1.365 0.788 32.434"]}, "run_times": ["r²SCAN relaxation of the perfect crystal, in the DFT code (1 atoms): 14 s on 8 vCPUs (AMD EPYC).", "r²SCAN relaxation of a fault, with single points of it and of the perfect crystal, in the DFT code (16 atoms): 514 s on 16 vCPUs (AMD EPYC).", "PBEsol search for the perfect crystal's volume, in the DFT code (1 atoms): 8 s on 8 vCPUs (AMD EPYC).", "PBEsol single points on r²SCAN's structures, in the DFT code (16 atoms): 587 s on 32 vCPUs (AMD EPYC 9755).", "RPBE search for the perfect crystal's volume, in the DFT code (1 atoms): 7 s on 8 vCPUs (AMD EPYC).", "RPBE single points on r²SCAN's structures, in the DFT code (16 atoms): 277 s on 32 vCPUs (AMD EPYC).", "LDA search for the perfect crystal's volume, in the DFT code (1 atoms): 4 s on 8 vCPUs (AMD EPYC).", "LDA single points on r²SCAN's structures, in the DFT code (16 atoms): 1,436 s on 32 vCPUs (Intel Xeon)."]}